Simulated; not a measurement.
{"formula": "V5Mn3", "space_group": "P4/mmm", "property": "plasma frequency and Fermi velocity", "method": {"name": "r²SCAN", "program": "The DFT code and BoltzTraP2 26.3.1", "known_error": "In our tests on 28 metals, its plasma frequencies missed the measured ones by 13% in the median and were mostly too high, most of all in the magnets Fe and FeSn, at 1.7 and 2.6 times the measured."}, "notes": ["BoltzTraP2 interpolated the bands from 507 irreducible k-points. The sums over the Fermi surface are at 300 K, without spin–orbit coupling. The plasma frequency is Drude's, unscreened. All electrons are taken to have one mean free path λ, which isn't calculated. Correlations that make electrons heavier are left out.", "These are the figures of the magnetic order that is given, and can change much with that order.", "The remaining notes are on the crystal's structure and ground state.", "r²SCAN can give a metal moments that are too large, or that the real one lacks, and can choose the wrong order.", "r²SCAN's large moments on V made several metals' volumes over 5% too large in our tests."], "structure": {"cell": {"a": 2.924, "c": 11.818}, "sites": [["V", "1a", 0, 0, 0], ["V", "2g", 0, 0, 0.2469], ["V", "2h", 0.5, 0.5, 0.378], ["Mn", "1b", 0, 0, 0.5], ["Mn", "2h", 0.5, 0.5, 0.1243]], "relaxed_in": "r²SCAN", "starting_structure": "a calculated one from the Open Quantum Materials Database"}, "values": {"plasma_frequency_eV": 4.28, "rms_fermi_velocity_1e5_m_per_s": 4.25, "resistivity_times_mean_free_path_1e-16_ohm_m2": 12.2, "lowest_plasma_frequency_eV": 3.04, "highest_plasma_frequency_eV": 4.78, "resistivity_times_mean_free_path_along_best_axis_1e-16_ohm_m2": 9.67, "resistivity_times_mean_free_path_along_worst_axis_1e-16_ohm_m2": 26.2, "spin_polarisation_of_current_percent": 9}, "ground_state": {"method": "r²SCAN", "program": "dft", "energy_above_hull_meV_per_atom": 13, "magnetic_order": "ferrimagnetic"}, "notes_on_the_results": {"notes": ["The plasma frequency is 4.78 eV in the ab plane and 3.04 along c, with a root mean square of 4.28.", "The resistivity times λ is 9.67 × 10⁻¹⁶ Ω m² in the ab plane and 26.2 along c, with a harmonic mean of 12.2.", "The mean plasma frequency is 2.89 eV for the spin of the positive moments and 3.16 eV for the spin of the negative moments, which add in squares. In these sums the two spins have 0.21 and 0.28 states per eV and atom, with root-mean-square velocities of 4.36 and 4.17 × 10⁵ m/s. With one relaxation time, the current's spin polarisation is 9%, in favour of the spin of the negative moments."]}, "run_times": {"this_property": ["r²SCAN single point with band energies, 5 runs (8 atoms, 864 k-points, spin-polarised): from 11 s (bands at 320 k-points) to 26 s (bands at 507 k-points) on 16 vCPUs (AMD EPYC), summing to 85 s.", "BoltzTraP2, band interpolation and Boltzmann transport, 3 runs (8 atoms, 16 bands): from 10 s (84 irreducible k-points) to 12 s (507 irreducible k-points) on 4 vCPUs (AMD EPYC), summing to 33 s.", "Together these used 25 vCPU-minutes."]}}